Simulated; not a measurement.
{"formula": "K3Pb2NbS6", "space_group": "C2/m", "property": "effective masses", "method": {"name": "r²SCAN+rVV10 without spin–orbit coupling or phonons, as the bare bands' conductivity masses, averaged over each edge's carriers at 300 K", "program": "The DFT code and BoltzTraP2 26.3.1"}, "notes": ["A carrier's mass is the harmonic mean over directions.", "The distance to the next band is the least at one k-point, among the states within 0.1 eV of the edge.", "Spin–orbit coupling on its heavy atoms can change the masses markedly.", "Values are capped at 50 mₑ. A heavier mass is only rough, and the interpolation's noise can make it far too light.", "Coordinates of k are in the reciprocal axes of the conventional cell."], "caution": "Some of these results are doubtful; see the notes after them.", "values": {"electron_mass_mₑ": 3.5, "electron_masses_by_direction_mₑ": {"at 2° from a": 2.7, "along b": 3.0, "at 2° from the normal to the ab plane": 6.6}, "electron_density_of_states_mass_mₑ": 8.9, "effective_density_of_conduction_states_at_300_K_per_cm3": 6.6e+20, "conduction_bottom_at": "zone-boundary point k = (0, 1, 0.5)", "distance_to_the_next_conduction_band_eV": 0.0, "hole_mass_mₑ": 0.35, "hole_masses_by_direction_mₑ": {"along b": 0.21, "along a": 0.28, "normal to the ab plane": "over 50"}, "hole_density_of_states_mass_mₑ": 2.3, "effective_density_of_valence_states_at_300_K_per_cm3": 9e+19, "valence_top_at": "zone-boundary point k = (0.5, 0.5, −0.5)", "distance_to_the_next_valence_band_eV": 1.02}, "structure": {"cell": {"a": 7.097, "b": 12.246, "c": 7.441, "beta": 108.64}, "sites": [["K", "2a", 0, 0, 0], ["K", "4g", 0, 0.3235, 0], ["Pb", "4h", 0, 0.1651, 0.5], ["Nb", "2d", 0, 0.5, 0.5], ["S", "4i", 0.2805, 0, 0.7046], ["S", "8j", 0.2127, 0.3544, 0.7018]], "relaxed_in": "r²SCAN+rVV10", "starting_structure": "a calculated one from the Alexandria database"}, "ground_state": {"method": "r²SCAN+rVV10", "program": "dft", "energy_above_hull_meV_per_atom": 42, "magnetic_order": "none"}, "notes_on_the_results": {"notes": ["Holes, whose edge lies at the zone-boundary point k = (0.5, 0.5, −0.5): 0.21 mₑ along b, 0.28 along a and 150 normal to the ab plane, with a harmonic mean of 0.35. Their density-of-states mass, with all bands and valleys, is 2.34 mₑ. At the edge's own wavevector, the next band lies 1.23 eV lower. Among the states within 0.1 eV of the edge, that vertical distance falls to about 1.02 eV.", "HSE06 puts the valence top at zone-boundary point k = (0.5, 0.5, 0), so the holes' masses may differ from these.", "The remaining notes are on the crystal's structure and ground state.", "Spin–orbit coupling narrows the gap in r²SCAN+rVV10 little, if at all. In our tests on such compounds of Pb, Bi or Po, that gap was typically 20 to 30% narrower than HSE06's, which may itself be too wide."], "on_the_method": {"known_error": "We have no test on bands as narrow as its electrons', whose masses depend strongly on the functional, and whose real carriers often hop as small polarons, while in our tests the holes' masses of nine semiconductors were 13% off HSE06's."}}, "run_times": {"this_property": ["r²SCAN+rVV10 single point with band energies, 6 runs (12 atoms, 32 k-points): from 8 s (bands at 55 k-points) to 21 s (bands at 320 k-points) on 16 vCPUs (Intel Xeon), summing to 86 s.", "r²SCAN+rVV10 single point with band energies (12 atoms, 32 k-points, bands at 1 k-point): 12 s on 4 vCPUs (Intel Xeon).", "BoltzTraP2, band interpolation and Boltzmann transport (12 atoms, 4 bands, 713 irreducible k-points): 38 s on 4 vCPUs (AMD EPYC).", "Together these used 26 vCPU-minutes."]}}